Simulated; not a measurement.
{"series": "On amorphous HfF₄, a reagent hands one Br to one Hf atom, and leaves with one of the surface's halogen atoms", "what_changes": "the reagent", "about": "These values are gathered from the members' own records, and the series may have further members that aren't given here. A pair of members is compared in the methods that have both. The methods disagree on it if two put it in opposite orders, each by more than any stated margin, and it's otherwise too close to tell if one is within that margin. Signs are counted likewise. A percentage is null where the mean size is within the margin. Agreement between methods doesn't show that they're right.", "quantities": [{"quantity": "the barrier from the lowest earlier minimum on the surface to the saddle, in eV", "methods_and_checks": ["A model of a step in thermal atomic layer etching. Materials and reagents are varied systematically, so this pair needn't be a known or workable etch. A star marks what is bound to the surface. Each gas is the one written molecule, though some would condense or form dimers, as those of Al and Ga do strongly. Plane-wave PAW DFT on slabs in the DFT code, with no zero-point terms. A learned potential proposed the structures, r²SCAN+rVV10 converged them, and any other method is a single point on those. This sort missed our check against the temperatures at which chlorosilanes begin to exchange Cl for F on fluoride powders, which tests only an order. Over 14 cases, the path's highest point over the free reagent in r²SCAN+rVV10 put 16 of 22 like pairs (73%) in the measured order, where the mark was 75% and chance gives 50%. No other reagent or sort of surface was tested. Si(CH₃)₄, which doesn't react, lay above SiCl₄ on 5 of the 5 fluorides that have both values, where the mark was 5 of 6. No single step's measured barrier was found. RPBE has no dispersion term, so can put a state that dispersion binds, as it does a large adsorbed molecule, far too high. The methods' agreement is therefore also counted without it. A search with twice the effort and another seed led DFT to a highest saddle or a product over 0.1 eV lower in 8 of 28 repeated cases (by up to 1.19 eV), and to another sort of outcome in 3. On bare oxides alone, it found a lower one in 4 of 7. "], "members": [{"member": "BBr₃", "note": "F* + BBr₃ → Br* + BFBr₂. B goes to a terminal F of the same Hf atom. Its own record lists a doubt.", "r²SCAN+rVV10": 0.04, "HSE06-D3(BJ)": 0.03, "rev-vdW-DF2": 0.04, "RPBE": 0.05, "ωB97M-V": 0.02}, {"member": "HBr", "note": "F* + HBr → Br* + HF. H goes to a terminal F of the same Hf atom. In r²SCAN+rVV10 this path's own products lie 0.5 eV above the saddle. Its own record lists a doubt.", "r²SCAN+rVV10": 0.24, "HSE06-D3(BJ)": 0.25, "rev-vdW-DF2": 0.22, "RPBE": 0.18, "ωB97M-V": 0.36}, {"member": "SiBr₄", "note": "F* + SiBr₄ → Br* + SiFBr₃. Si goes to a terminal F of the same Hf atom. Its own record lists a doubt.", "r²SCAN+rVV10": 0.79, "HSE06-D3(BJ)": 0.73, "rev-vdW-DF2": 0.68, "RPBE": 0.5, "ωB97M-V": 0.82}], "agreement": {"margin": 0.03, "all methods but RPBE": {"on_each_member's_sign": {"agree": 2, "disagree": 0, "too_close_to_tell": 1}, "on_each_pair's_order": {"agree": 3, "disagree": 0}}, "all methods": {"on_each_member's_sign": {"agree": 2, "disagree": 0, "too_close_to_tell": 1}, "on_each_pair's_order": {"agree": 3, "disagree": 0}}, "HSE06-D3(BJ) against r²SCAN+rVV10": {"on_each_member's_sign": {"agree": 2, "disagree": 0, "too_close_to_tell": 1}, "on_each_pair's_order": {"agree": 3, "disagree": 0}, "mean_difference": -0.02, "mean_absolute_difference_as_percent_of_the_mean_size": 7.5, "mean_absolute_difference_in_changes_between_members_as_percent_of_their_mean_size": 9.3}, "rev-vdW-DF2 against r²SCAN+rVV10": {"on_each_member's_sign": {"agree": 3, "disagree": 0}, "on_each_pair's_order": {"agree": 3, "disagree": 0}, "mean_difference": -0.0433, "mean_absolute_difference_as_percent_of_the_mean_size": 12.1, "mean_absolute_difference_in_changes_between_members_as_percent_of_their_mean_size": 14.7}, "ωB97M-V against r²SCAN+rVV10": {"on_each_member's_sign": {"agree": 2, "disagree": 0, "too_close_to_tell": 1}, "on_each_pair's_order": {"agree": 3, "disagree": 0}, "mean_difference": 0.0433, "mean_absolute_difference_as_percent_of_the_mean_size": 15.9, "mean_absolute_difference_in_changes_between_members_as_percent_of_their_mean_size": 18.7}, "RPBE against r²SCAN+rVV10": {"on_each_member's_sign": {"agree": 3, "disagree": 0}, "on_each_pair's_order": {"agree": 3, "disagree": 0}, "mean_difference": -0.113, "mean_absolute_difference_as_percent_of_the_mean_size": 33.6, "mean_absolute_difference_in_changes_between_members_as_percent_of_their_mean_size": 40.0}}}, {"quantity": "the largest rise on the whole way from the reactants to the products, any desorption included, in eV", "methods_and_checks": ["A model of a step in thermal atomic layer etching. Materials and reagents are varied systematically, so this pair needn't be a known or workable etch. A star marks what is bound to the surface. Each gas is the one written molecule, though some would condense or form dimers, as those of Al and Ga do strongly. Plane-wave PAW DFT on slabs in the DFT code, with no zero-point terms. A learned potential proposed the structures, r²SCAN+rVV10 converged them, and any other method is a single point on those. This sort missed our check against the temperatures at which chlorosilanes begin to exchange Cl for F on fluoride powders, which tests only an order. Over 14 cases, the path's highest point over the free reagent in r²SCAN+rVV10 put 16 of 22 like pairs (73%) in the measured order, where the mark was 75% and chance gives 50%. No other reagent or sort of surface was tested. Si(CH₃)₄, which doesn't react, lay above SiCl₄ on 5 of the 5 fluorides that have both values, where the mark was 5 of 6. No single step's measured barrier was found. RPBE has no dispersion term, so can put a state that dispersion binds, as it does a large adsorbed molecule, far too high. The methods' agreement is therefore also counted without it. A search with twice the effort and another seed led DFT to a highest saddle or a product over 0.1 eV lower in 8 of 28 repeated cases (by up to 1.19 eV), and to another sort of outcome in 3. On bare oxides alone, it found a lower one in 4 of 7. "], "members": [{"member": "BBr₃", "note": "F* + BBr₃ → Br* + BFBr₂. B goes to a terminal F of the same Hf atom. Its rise runs up to a product that has a lower form."}, {"member": "HBr", "note": "F* + HBr → Br* + HF. H goes to a terminal F of the same Hf atom. In r²SCAN+rVV10 this path's own products lie 0.5 eV above the saddle. Its own record lists a doubt. ", "r²SCAN+rVV10": 0.7, "HSE06-D3(BJ)": 0.51, "rev-vdW-DF2": 0.58, "RPBE": 0.4, "ωB97M-V": 0.65}, {"member": "SiBr₄", "note": "F* + SiBr₄ → Br* + SiFBr₃. Si goes to a terminal F of the same Hf atom. Its own record lists a doubt.", "r²SCAN+rVV10": 0.79, "HSE06-D3(BJ)": 0.73, "rev-vdW-DF2": 0.68, "RPBE": 1.22, "ωB97M-V": 0.82}], "agreement": {"margin": 0.03, "all methods but RPBE": {"on_each_member's_sign": {"agree": 2, "disagree": 0}, "on_each_pair's_order": {"agree": 1, "disagree": 0}}, "all methods": {"on_each_member's_sign": {"agree": 2, "disagree": 0}, "on_each_pair's_order": {"agree": 1, "disagree": 0}}, "HSE06-D3(BJ) against r²SCAN+rVV10": {"on_each_member's_sign": {"agree": 2, "disagree": 0}, "on_each_pair's_order": {"agree": 1, "disagree": 0}, "mean_difference": -0.125, "mean_absolute_difference_as_percent_of_the_mean_size": 16.8, "mean_absolute_difference_in_changes_between_members_as_percent_of_their_mean_size": 144.4}, "rev-vdW-DF2 against r²SCAN+rVV10": {"on_each_member's_sign": {"agree": 2, "disagree": 0}, "on_each_pair's_order": {"agree": 1, "disagree": 0}, "mean_difference": -0.115, "mean_absolute_difference_as_percent_of_the_mean_size": 15.4, "mean_absolute_difference_in_changes_between_members_as_percent_of_their_mean_size": 11.1}, "ωB97M-V against r²SCAN+rVV10": {"on_each_member's_sign": {"agree": 2, "disagree": 0}, "on_each_pair's_order": {"agree": 1, "disagree": 0}, "mean_difference": -0.01, "mean_absolute_difference_as_percent_of_the_mean_size": 5.4, "mean_absolute_difference_in_changes_between_members_as_percent_of_their_mean_size": 88.9}, "RPBE against r²SCAN+rVV10": {"on_each_member's_sign": {"agree": 2, "disagree": 0}, "on_each_pair's_order": {"agree": 1, "disagree": 0}, "mean_difference": 0.065, "mean_absolute_difference_as_percent_of_the_mean_size": 49.0, "mean_absolute_difference_in_changes_between_members_as_percent_of_their_mean_size": 811.1}}}, {"quantity": "the saddle's energy from the gas, in eV", "methods_and_checks": ["A model of a step in thermal atomic layer etching. Materials and reagents are varied systematically, so this pair needn't be a known or workable etch. A star marks what is bound to the surface. Each gas is the one written molecule, though some would condense or form dimers, as those of Al and Ga do strongly. Plane-wave PAW DFT on slabs in the DFT code, with no zero-point terms. A learned potential proposed the structures, r²SCAN+rVV10 converged them, and any other method is a single point on those. This sort missed our check against the temperatures at which chlorosilanes begin to exchange Cl for F on fluoride powders, which tests only an order. Over 14 cases, the path's highest point over the free reagent in r²SCAN+rVV10 put 16 of 22 like pairs (73%) in the measured order, where the mark was 75% and chance gives 50%. No other reagent or sort of surface was tested. Si(CH₃)₄, which doesn't react, lay above SiCl₄ on 5 of the 5 fluorides that have both values, where the mark was 5 of 6. No single step's measured barrier was found. RPBE has no dispersion term, so can put a state that dispersion binds, as it does a large adsorbed molecule, far too high. The methods' agreement is therefore also counted without it. A search with twice the effort and another seed led DFT to a highest saddle or a product over 0.1 eV lower in 8 of 28 repeated cases (by up to 1.19 eV), and to another sort of outcome in 3. On bare oxides alone, it found a lower one in 4 of 7. "], "members": [{"member": "BBr₃", "note": "F* + BBr₃ → Br* + BFBr₂. B goes to a terminal F of the same Hf atom. Its own record lists a doubt.", "r²SCAN+rVV10": -0.39, "HSE06-D3(BJ)": -0.37, "rev-vdW-DF2": -0.21, "RPBE": 0.63, "ωB97M-V": -0.37}, {"member": "HBr", "note": "F* + HBr → Br* + HF. H goes to a terminal F of the same Hf atom. In r²SCAN+rVV10 this path's own products lie 0.5 eV above the saddle. Its own record lists a doubt.", "r²SCAN+rVV10": -0.29, "HSE06-D3(BJ)": -0.21, "rev-vdW-DF2": -0.14, "RPBE": 0.4, "ωB97M-V": -0.13}, {"member": "SiBr₄", "note": "F* + SiBr₄ → Br* + SiFBr₃. Si goes to a terminal F of the same Hf atom. Its own record lists a doubt.", "r²SCAN+rVV10": 0.11, "HSE06-D3(BJ)": 0.07, "rev-vdW-DF2": 0.27, "RPBE": 1.22, "ωB97M-V": 0.15}], "agreement": {"margin": 0.03, "all methods but RPBE": {"on_each_member's_sign": {"agree": 3, "disagree": 0}, "on_each_pair's_order": {"agree": 3, "disagree": 0}}, "all methods": {"on_each_member's_sign": {"agree": 1, "disagree": 2}, "on_each_pair's_order": {"agree": 2, "disagree": 1}}, "HSE06-D3(BJ) against r²SCAN+rVV10": {"on_each_member's_sign": {"agree": 3, "disagree": 0}, "on_each_pair's_order": {"agree": 3, "disagree": 0}, "mean_difference": 0.02, "mean_absolute_difference_as_percent_of_the_mean_size": 17.7, "mean_absolute_difference_in_changes_between_members_as_percent_of_their_mean_size": 24.0}, "rev-vdW-DF2 against r²SCAN+rVV10": {"on_each_member's_sign": {"agree": 3, "disagree": 0}, "on_each_pair's_order": {"agree": 3, "disagree": 0}, "mean_difference": 0.163, "mean_absolute_difference_as_percent_of_the_mean_size": 62.0, "mean_absolute_difference_in_changes_between_members_as_percent_of_their_mean_size": 6.0}, "ωB97M-V against r²SCAN+rVV10": {"on_each_member's_sign": {"agree": 3, "disagree": 0}, "on_each_pair's_order": {"agree": 3, "disagree": 0}, "mean_difference": 0.0733, "mean_absolute_difference_as_percent_of_the_mean_size": 27.8, "mean_absolute_difference_in_changes_between_members_as_percent_of_their_mean_size": 28.0}, "RPBE against r²SCAN+rVV10": {"on_each_member's_sign": {"agree": 1, "disagree": 2}, "on_each_pair's_order": {"agree": 2, "disagree": 1}, "mean_difference": 0.94, "mean_absolute_difference_as_percent_of_the_mean_size": 357.0, "mean_absolute_difference_in_changes_between_members_as_percent_of_their_mean_size": 84.0}}}, {"quantity": "the adsorption energy, in eV", "methods_and_checks": ["A model of a step in thermal atomic layer etching. Materials and reagents are varied systematically, so this pair needn't be a known or workable etch. A star marks what is bound to the surface. Each gas is the one written molecule, though some would condense or form dimers, as those of Al and Ga do strongly. Plane-wave PAW DFT on slabs in the DFT code, with no zero-point terms. A learned potential proposed the structures, r²SCAN+rVV10 converged them, and any other method is a single point on those. This sort missed our check against the temperatures at which chlorosilanes begin to exchange Cl for F on fluoride powders, which tests only an order. Over 14 cases, the path's highest point over the free reagent in r²SCAN+rVV10 put 16 of 22 like pairs (73%) in the measured order, where the mark was 75% and chance gives 50%. No other reagent or sort of surface was tested. Si(CH₃)₄, which doesn't react, lay above SiCl₄ on 5 of the 5 fluorides that have both values, where the mark was 5 of 6. No single step's measured barrier was found. RPBE has no dispersion term, so can put a state that dispersion binds, as it does a large adsorbed molecule, far too high. The methods' agreement is therefore also counted without it. A search with twice the effort and another seed led DFT to a highest saddle or a product over 0.1 eV lower in 8 of 28 repeated cases (by up to 1.19 eV), and to another sort of outcome in 3. On bare oxides alone, it found a lower one in 4 of 7. "], "members": [{"member": "BBr₃", "note": "F* + BBr₃ → Br* + BFBr₂. The gas is bound as an adduct, by its B to the surface's F. Its own record lists a doubt.", "r²SCAN+rVV10": -0.72, "HSE06-D3(BJ)": -0.69, "rev-vdW-DF2": -0.45, "RPBE": 0.57, "ωB97M-V": -0.69}, {"member": "HBr", "note": "F* + HBr → Br* + HF. Its own record lists a doubt.", "r²SCAN+rVV10": -0.53, "HSE06-D3(BJ)": -0.45, "rev-vdW-DF2": -0.36, "RPBE": 0.22, "ωB97M-V": -0.48}, {"member": "SiBr₄", "note": "F* + SiBr₄ → Br* + SiFBr₃. Its own record lists a doubt.", "r²SCAN+rVV10": -0.68, "HSE06-D3(BJ)": -0.66, "rev-vdW-DF2": -0.41, "RPBE": 0.72, "ωB97M-V": -0.67}], "agreement": {"margin": 0.03, "all methods but RPBE": {"on_each_member's_sign": {"agree": 3, "disagree": 0}, "on_each_pair's_order": {"agree": 2, "disagree": 0, "too_close_to_tell": 1}}, "all methods": {"on_each_member's_sign": {"agree": 0, "disagree": 3}, "on_each_pair's_order": {"agree": 0, "disagree": 2, "too_close_to_tell": 1}}, "HSE06-D3(BJ) against r²SCAN+rVV10": {"on_each_member's_sign": {"agree": 3, "disagree": 0}, "on_each_pair's_order": {"agree": 2, "disagree": 0, "too_close_to_tell": 1}, "mean_difference": 0.0433, "mean_absolute_difference_as_percent_of_the_mean_size": 6.7, "mean_absolute_difference_in_changes_between_members_as_percent_of_their_mean_size": 31.6}, "rev-vdW-DF2 against r²SCAN+rVV10": {"on_each_member's_sign": {"agree": 3, "disagree": 0}, "on_each_pair's_order": {"agree": 3, "disagree": 0}, "mean_difference": 0.237, "mean_absolute_difference_as_percent_of_the_mean_size": 36.8, "mean_absolute_difference_in_changes_between_members_as_percent_of_their_mean_size": 52.6}, "ωB97M-V against r²SCAN+rVV10": {"on_each_member's_sign": {"agree": 3, "disagree": 0}, "on_each_pair's_order": {"agree": 2, "disagree": 0, "too_close_to_tell": 1}, "mean_difference": 0.03, "mean_absolute_difference_as_percent_of_the_mean_size": 4.7, "mean_absolute_difference_in_changes_between_members_as_percent_of_their_mean_size": 21.1}, "RPBE against r²SCAN+rVV10": {"on_each_member's_sign": {"agree": 0, "disagree": 3}, "on_each_pair's_order": {"agree": 1, "disagree": 2}, "mean_difference": 1.15, "mean_absolute_difference_as_percent_of_the_mean_size": 178.2, "mean_absolute_difference_in_changes_between_members_as_percent_of_their_mean_size": 342.1}}}, {"quantity": "the reaction energy, in eV", "methods_and_checks": ["A model of a step in thermal atomic layer etching. Materials and reagents are varied systematically, so this pair needn't be a known or workable etch. A star marks what is bound to the surface. Each gas is the one written molecule, though some would condense or form dimers, as those of Al and Ga do strongly. Plane-wave PAW DFT on slabs in the DFT code, with no zero-point terms. A learned potential proposed the structures, r²SCAN+rVV10 converged them, and any other method is a single point on those. This sort missed our check against the temperatures at which chlorosilanes begin to exchange Cl for F on fluoride powders, which tests only an order. Over 14 cases, the path's highest point over the free reagent in r²SCAN+rVV10 put 16 of 22 like pairs (73%) in the measured order, where the mark was 75% and chance gives 50%. No other reagent or sort of surface was tested. Si(CH₃)₄, which doesn't react, lay above SiCl₄ on 5 of the 5 fluorides that have both values, where the mark was 5 of 6. No single step's measured barrier was found. RPBE has no dispersion term, so can put a state that dispersion binds, as it does a large adsorbed molecule, far too high. The methods' agreement is therefore also counted without it. A search with twice the effort and another seed led DFT to a highest saddle or a product over 0.1 eV lower in 8 of 28 repeated cases (by up to 1.19 eV), and to another sort of outcome in 3. On bare oxides alone, it found a lower one in 4 of 7. "], "members": [{"member": "BBr₃", "note": "F* + BBr₃ → Br* + BFBr₂. The surface after is in the lowest form that was found with the ligand on that atom, and not the path's own. r²SCAN+rVV10 chose that product, and in RPBE the path's own is lower. Its own record lists a doubt.", "r²SCAN+rVV10": -0.52, "rev-vdW-DF2": -0.42, "RPBE": -0.24, "HSE06-D3(BJ)": -0.54, "ωB97M-V": -0.54}, {"member": "HBr", "note": "F* + HBr → Br* + HF. Its own record lists a doubt.", "r²SCAN+rVV10": 0.17, "HSE06-D3(BJ)": 0.06, "rev-vdW-DF2": 0.22, "RPBE": 0.38, "ωB97M-V": 0.17}, {"member": "SiBr₄", "note": "F* + SiBr₄ → Br* + SiFBr₃. Its own record lists a doubt.", "r²SCAN+rVV10": -0.38, "HSE06-D3(BJ)": -0.34, "rev-vdW-DF2": -0.26, "RPBE": -0.08, "ωB97M-V": -0.37}], "agreement": {"margin": 0.03, "all methods but RPBE": {"on_each_member's_sign": {"agree": 3, "disagree": 0}, "on_each_pair's_order": {"agree": 3, "disagree": 0}}, "all methods": {"on_each_member's_sign": {"agree": 3, "disagree": 0}, "on_each_pair's_order": {"agree": 3, "disagree": 0}}, "rev-vdW-DF2 against r²SCAN+rVV10": {"on_each_member's_sign": {"agree": 3, "disagree": 0}, "on_each_pair's_order": {"agree": 3, "disagree": 0}, "mean_difference": 0.09, "mean_absolute_difference_as_percent_of_the_mean_size": 25.2, "mean_absolute_difference_in_changes_between_members_as_percent_of_their_mean_size": 10.1}, "HSE06-D3(BJ) against r²SCAN+rVV10": {"on_each_member's_sign": {"agree": 3, "disagree": 0}, "on_each_pair's_order": {"agree": 3, "disagree": 0}, "mean_difference": -0.03, "mean_absolute_difference_as_percent_of_the_mean_size": 15.9, "mean_absolute_difference_in_changes_between_members_as_percent_of_their_mean_size": 21.7}, "ωB97M-V against r²SCAN+rVV10": {"on_each_member's_sign": {"agree": 3, "disagree": 0}, "on_each_pair's_order": {"agree": 3, "disagree": 0}, "mean_difference": -0.00333, "mean_absolute_difference_as_percent_of_the_mean_size": 2.8, "mean_absolute_difference_in_changes_between_members_as_percent_of_their_mean_size": 4.3}, "RPBE against r²SCAN+rVV10": {"on_each_member's_sign": {"agree": 3, "disagree": 0}, "on_each_pair's_order": {"agree": 3, "disagree": 0}, "mean_difference": 0.263, "mean_absolute_difference_as_percent_of_the_mean_size": 73.8, "mean_absolute_difference_in_changes_between_members_as_percent_of_their_mean_size": 13.0}}}]}